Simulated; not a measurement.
{"formula": "Hg2Tl6SeS2", "space_group": "C2/m", "property": "Bader charges", "method": {"name": "r²SCAN+rVV10, with Bader's analysis of the density", "program": "our DFT code", "known_error": "In our tests on over 100 crystals, our DFT code's and VASP's mean charges of an element differed by 0.01 e in the median, and by about 0.3 e at most, in perchlorates, where our DFT code's match a calculation with all the electrons."}, "notes": ["A Bader charge is not an oxidation state: in a salt it's usually smaller, and in an alloy it also counts how the atoms share the space.", "Our own script averages the atoms' charges, and gives any maximum of the density on a bond between two like atoms of a non-metal or metalloid to those atoms.", "The values leave out spin–orbit coupling.", "The remaining notes are on the crystal's structure and ground state.", "With spin–orbit coupling a gap in r²SCAN+rVV10 is usually too narrow, so it needn't be nearer the real one than the gap without."], "caution": "The crystal's structure or ground state is in some doubt; see the notes after the results.", "structure": {"cell": {"a": 7.422, "b": 12.981, "c": 7.456, "beta": 109.53}, "sites": [["Hg", "4g", 0, 0.1548, 0], ["Tl", "4i", 0.292, 0, 0.2827], ["Tl", "8j", 0.2611, 0.1638, 0.7348], ["Se", "2c", 0, 0, 0.5], ["S", "4h", 0, 0.3155, 0.5]], "relaxed_in": "r²SCAN+rVV10", "starting_structure": "a calculated one from the Alexandria database"}, "values": {"mean_charges_e": {"Hg": -0.08, "Tl": 0.49, "Se": -0.85, "S": -0.95}, "mean_basin_volumes_Å3": {"Hg": 32.0, "Tl": 31.2, "Se": 32.0, "S": 27.5}}, "ground_state": {"method": "r²SCAN+rVV10", "program": "our DFT code", "energy_above_hull_meV_per_atom": 59, "magnetic_order": "none"}, "notes_on_the_results": {"notes": ["The remaining notes are on the crystal's structure and ground state.", "In r²SCAN+rVV10, a gap as narrow as this crystal's is often half the real one, or less."]}, "run_times": {"this_property": ["Our DFT code, r²SCAN+rVV10 single point with Bader charges (11 atoms, 5×5×5 k-mesh): 17 s on 16 vCPUs (Intel Xeon)."]}}